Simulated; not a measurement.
{"formula": "HoPtGe", "space_group": "Pnma", "property": "electric field gradients and quadrupole couplings", "method": {"name": "r²SCAN", "program": "our DFT code", "known_error": "These runs use's own PAW data, which differ from the ground state's."}, "notes": ["The gradients are for atoms at rest. Vzz is the tensor's principal value of largest size. A coupling is the size of eQVzz/h, for the isotope's tabulated quadrupole moment Q (Stone, IAEA, INDC(NDS)-0833, 2021).", "Spin–orbit coupling is left out, which can move the gradients at and beside Pt. In our tests it moved some heavy elements' by next to nothing, and Bi's in Bi₂Se₃ by over half.", "We haven't compared a gradient at Pt with measurement, so the known error doesn't cover it.", "In our tests on five metals of lanthanides with 4f in the core, each relaxed in both codes, our DFT code's and VASP's gradients at atoms other than the lanthanide and Pt differed by up to a quarter, and small ones and their asymmetries by more.", "Any hyperfine field from the 4f moments of Ho is left out.", "The remaining notes are on the crystal's structure and ground state.", "A real form can lie above another if it is made at high pressure or temperature. DFT can also misrank two forms, as r²SCAN puts rutile above anatase, and hcp Co above bcc.", "Ho is calculated as trivalent, with its 4f electrons held in the core, so their moment and levels are left out. Its PAW file is pslibrary's, regenerated with an added f projector that was set by agreement with VASP.", "The ground state's values with spin–orbit coupling are our DFT code's without it, plus the changes that VASP finds in r²SCAN, since our DFT code can't add it with our PAW files that hold 4f electrons in the core."], "caution": "Some of these results are doubtful; see the notes after them.", "structure": {"cell": {"a": 6.981, "b": 4.335, "c": 7.551}, "sites": [["Ho", "4c", 0.0034, 0.25, 0.2044], ["Pt", "4c", 0.2949, 0.25, 0.9164], ["Ge", "4c", 0.1899, 0.25, 0.5893]], "relaxed_in": "r²SCAN", "starting_structure": "a calculated one from the Materials Project"}, "values": {"sites": {"Ho": {"Vzz_1e21_V_per_m2": null}, "Pt": {"Vzz_1e21_V_per_m2": 15.0, "asymmetry": 0.23, "Vzz_axis": "towards a neighbouring Ge"}, "Ge": {"Vzz_1e21_V_per_m2": 6.97, "asymmetry": 0.14, "isotope": "73Ge", "quadrupole_coupling_size_MHz": 33.0, "highest_NQR_line_MHz": 5.5}}}, "ground_state": {"method": "r²SCAN", "program": "our DFT code", "energy_above_hull_meV_per_atom": 6, "magnetic_order_without_4f_moments": "none"}, "notes_on_the_results": {"notes": ["In 10²¹ V/m², Vzz comes out as +1.72 (asymmetry 0.01) at Ho. That isn't given as a value, since the 4f electrons are frozen as a round shell, which leaves out their own gradient.", "By Löwdin's projections in our DFT code, Pt's d orbitals hold 8.94 electrons, and dxy + dx²−y² − (dxz + dyz)/2 − dz² is −0.04, with z along the axis of Vzz. These counts move charge from anions to cations, so they compare only between sites with like neighbours, and to about 0.03 electron. A positive imbalance makes Vzz more positive, but uneven p orbitals, which aren't counted, often outweigh it.", "The gradient at Pt is what is left of large parts that cancel.", "At Ge, a coarser mesh of k-points may change the gradient by up to a quarter, or by 0.04 × 10²¹ V/m² where it is small.", "The remaining notes are on the crystal's structure and ground state.", "The crystal lies 6 meV per atom above another structure of this formula, one built by analogy with a form of HoPdGe, in space group Pmmn."]}, "run_times": {"this_property": ["Our DFT code, r²SCAN single point with electric field gradients (12 atoms, 840 k-points): 3.0 min on 4 vCPUs (Intel Xeon).", "Our DFT code, r²SCAN single point with electric field gradients on a coarser k-mesh as a check (12 atoms, 400 k-points): 61 s on 4 vCPUs (Intel Xeon).", "Our DFT code, r²SCAN single point (12 atoms, 400 k-points): 15 s on 16 vCPUs (AMD EPYC).", "Together these used 20 vCPU-minutes."]}}